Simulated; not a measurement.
{"film": "amorphous In₂O₃", "defect": "a proton", "series": "Protons in whole cells of amorphous In–Ga–Zn oxides, from film to film", "method": "Plane-wave PAW DFT in our DFT code, at the one k-point (¼, ¼, ¼) and at the film's own fixed lattice. r²SCAN found the structures, with the middle of a smooth cutoff at 330 eV in the searches and then at 540 eV. HSE06, DD-PBE0 and HISS are single points at those structures, at 510 eV. DD-PBE0 has 1/ε∞ = 0.243 of exact exchange, by the film's calculated ε∞, and HISS is a double range-separated hybrid. An even number of electrons was relaxed without spin, and then tested for a lower magnetic state in r²SCAN, but not in the hybrids. \"HSE06, relaxed\" has each structure converged again in HSE06. The search alone was at the k-point (½, ½, ½). A site is named by the metals about its O in the perfect film. The proton was relaxed from three starts on every O, and from more on the lower ones, with no anneal of the film. The hydride was relaxed in holes throughout the cell, and again about the lowest. A minimum or a hop wasn't kept if its atoms that move over 0.5 Å are 20 or more, and form a chain across the cell, and so join their own images. A glass can relax for good when it's disturbed. So at low or limiting minima the defect was undone and the film relaxed, and any gain of over 0.05 eV was added back there, and at each minimum that is nearer to that film than to the first. That test can miss a gain, so a low site may still owe some of its depth to one. It can also find a gain that a form hadn't taken, which puts that form too high. At −1, H was also searched throughout the cell as a hydroxyl beside two electrons that metals trap, mostly by drawing two metals together as the O between them made way. That search was at (¼, ¼, ¼), and passed over any form whose undoing left the glass itself lower. Each such form has its own correction for images. It had no hops, so how fast it arises is unknown. Hops between those minima were then tried in rounds, the likeliest to carry the flow first, by nudged elastic bands or from guessed saddles, and each saddle was converged and relaxed down both sides. It gets the lesser of their gains, and lies no lower than either. A converged elastic band also joins its own ends, at its top, and a low one that failed to was run longer, with twice the images. A band can step over a narrow saddle or a gain, or pass through a minimum or a hop that spans the cell, and so may join its ends too low. The search paired only minima whose O lie within 3.5 Å in the perfect film, and tried at most two hops between two O. But the film can shift two O together, so a last stage also allowed pairs whose O lie further apart, and any hop that was guessed to be low. It tried those that were likely to lower the way across, in up to six rounds. The long-range barrier is the top of the lowest way that was found from a site to its own periodic image, over the cell's lowest site, without the zero-point energy. The diffusivity D is that of one defect in equilibrium on the whole periodic network, as the mean of three axes. The search aims at the lowest way in any direction, so D is often that of one channel, which repeats from cell to cell. Rates are from harmonic transition-state theory with quantum modes and no thermal expansion, times Skodje and Truhlar's tunnelling factor for a parabolic barrier. A prefactor is one saddle's rate divided by exp(−barrier/kT), so it includes the zero-point energy, which the barrier leaves out. Every method's rate has r²SCAN's prefactor, in which any other mode within 15 cm⁻¹ of zero counts as 15. The modes are the whole cell's, at the search's settings. A site's share of the time includes its vibrations' free energy, and a rate from the lowest site counts only for that site's share. Only the sites and saddles that matter most were converged at 540 eV, and have their own hybrids and modes. The rest keep the search's energies, moved as those moved on average, though a hybrid can reorder them by a few tenths of an eV. A linear fit of ours, of the hybrids' energies to interatomic distances, then picked any further minima of charge +1 that a hybrid might put under the lowest, and up to three of those were converged too. One was passed over if it lay in another relaxed film, or if its own or a neighbour's undoing showed a gain in r²SCAN, or by that fit one of over half its depth in a hybrid. No value is the fit's. It also picked saddles to converge, where their assumed heights made a hybrid's way across seem too low or too high. A step's free energy is never taken as lower than that of either end. Where unconverged minima more than halved D in that way, the weightiest were converged too. A missed hop would make D too low, and a missed deeper site too high. A real film also has rarer and deeper sites than one cell, and other defects that trap, so fewer defects should move more slowly there. A formation energy has the Fermi level at the same method's conduction edge, with the atoms at rest, counts O from ½O₂ and H from ½H₂, and has Kumagai and Oba's correction for a charge's images, as the mean over the cell's converged structures at that charge. The level is the Fermi level at which the lowest forms that were found at the two charges tie, wherever they lie in the cell. It's counted from that edge, so one in the gap is negative. D at the edge is for the Fermi level at the conduction edge, if the proton freely becomes the cell's lowest hydride or, where that was searched, its lowest hydroxyl beside two trapped electrons, which are assumed not to move. It counts H's own three modes in each. A hydride can in fact hop, which may raise it by several decades where the (+1/−1) level is in the gap, while a lower form at −1 would lower it. In, Ga and Zn count as bonded to O within 2.65, 2.35 and 2.5 Å, and to H within 2.45, 2.2 and 2.25. A bond to O is broken or made if it passes that by 0.15 Å on both sides.", "film's_making": "The film is modelled by 7 cubic, periodic and stoichiometric cells of 180 atoms, with no surface and no hydrogen of their own. A learned potential cooled each from a melt, at 30 K/ps from 1,900 to 700 K, at no pressure. Most compositions were cooled more slowly, but those like this one then tend to crystallise. 5 more of this film's cells were dropped for beginning to crystallise. r²SCAN relaxed the cells to zero pressure, though a cube keeps a shear stress of about 1 GPa, and aged them: it put a vacancy (neutral, and +2) or a proton at each O, or a hydride beside each metal atom, relaxed, undid that and relaxed again, and kept any form that was over 0.04 eV lower with no O–O or metal–metal bond. A wider search can still find lower ones. A sputtered or ALD film isn't made so, and its structure may differ.", "known_errors": "In six cells of different compositions, r²SCAN's search went on with more starts at every O and about 70% more hops, but within its limits on which minima it pairs. That moved the barrier by at most 0.04 eV (3%), and D at 300 °C by at most 0.4 of a decade. An anneal by a learned potential, of 32 ps at up to 900 K, then led to a deeper site in two, by 0.12 and 0.18 eV (9 and 15% of the barrier, and about a decade in D), or in all six, by up to 0.5, if changes that span the cell count. In 14 cells the lowest site and the two weightiest saddles were converged again in a cell eight times as large, in r²SCAN at the lower cutoff and with no new search. The heights of 27 saddles moved by 0.12 eV (root mean square; 9% of the mean barrier), and by up to 0.3, while 1 didn't converge. None of those cells was of lowered density. Some of a site's depth in a hybrid may be a gain of the film's that r²SCAN lacks. The remaining tests were of single hops in such films. At the full cutoff and with opposite finite differences, 12 hops' r²SCAN prefactors moved by 0.08 of a decade (root mean square; 20%), but the harmonic approximation itself wasn't tested. At the same structures, 31 r²SCAN barriers differed in VASP by 0.05 eV (root mean square; 6%). Against the RPA at the same structures, 36 barriers of defects with H were on average 12% lower in r²SCAN, and 7 to 8% in HSE06 and DD-PBE0, while HISS's scattered by 12%. For 24 of bare vacancies, the root mean square difference was 5% in HSE06 and DD-PBE0, 10% in r²SCAN and 14% in HISS.", "lab_check": "For H⁺ in crystalline In₂O₃, HSE06's diffusivity at 450 °C was 6 times the measured one, within our bar of 30 times, but its activation energy was 44% (0.21 eV) too high, which misses our bar of 25%. In amorphous InGaZnO₄, HSE06's diffusivity (a geometric mean of eight cells) was off from four measured ones by a factor of 12 (from the logarithms' root mean square), within the bar of 30, being about 12 times too low at 100 °C and 19 times too high at 400. Its activation energy was 54% (0.44 eV) over the slope through those four, which misses the bar of 25%, and the other methods' were 46 to 68% over. The search was widened after the first comparison, in which HSE06 had a factor of 14 and 61%. The four are from one study, by way of a later paper's figure, of films rich in H whose ratio we took to be 1:1:1, and don't lie on one line: deuterium's slope up to 200 °C is 0.89 eV, and H's from 300 °C is 1.29. In crystalline ZnO, where we set no bar as measured slopes disagree, HSE06's diffusivity at 300 °C was about 85 times two measured ones, which traps may lower. Models of films' anneals and transistors' drift that were built on like calculations have missed their tests against measurements.", "cell": {"name": "cell 4", "atoms": "In72 O108", "side_Å": 13.44, "film's_density_g/cm³": 6.77, "defects_per_cm³": "4e+20"}, "search": "480 relaxations and 383 tried hops (23 of them in the last stage) gave 308 minima and 271 saddles that were kept. Of those, 4 sites and 12 tops were converged at 540 eV and kept, which in r²SCAN at 300 °C have 99% of the defect's time and 55% of the resistance. The main ones are given.", "lowest_sites": [{"site": "O 133 (In3)", "hydrogen": [{"nearest_O_Å": 0.967, "next_O_Å": 2.32, "between_those_O_Å": 3.22, "nearest_O's_metals": "In at 2.16 Å (5 O), In at 2.33 Å (5 O), In at 2.34 Å (6 O)", "Bader_charge_e": 0.58}], "film's_change": {"furthest_move": "O by 0.20 Å"}, "over_the_lowest_eV": {"r²SCAN": 0.0, "HSE06": 0.0, "DD-PBE0": 0.0, "HISS": 0.0, "HSE06, relaxed": 0.0}, "share_of_the_defect's_time_in_r²SCAN": {"100 °C": "98%", "400 °C": "83%"}}, {"site": "O 161 (In3)", "hydrogen": [{"nearest_O_Å": 0.986, "next_O_Å": 1.87, "between_those_O_Å": 2.82, "nearest_O's_metals": "In at 2.25 Å (6 O), In at 2.28 Å (6 O), In at 2.34 Å (6 O)", "Bader_charge_e": 0.6}], "film's_change": {"furthest_move": "O by 0.42 Å"}, "over_the_lowest_eV": {"r²SCAN": 0.13, "HSE06": 0.09, "DD-PBE0": 0.1, "HISS": 0.11, "HSE06, relaxed": 0.09}, "share_of_the_defect's_time_in_r²SCAN": {"100 °C": "0%", "400 °C": "2%"}}], "lowest_way_across_in_r²SCAN": {"steps": 12, "sites": "O 167 (In3), O 108 (In4), O 123 (In3), O 161 (In3), O 143 (In3), O 85 (In3), O 171 (In4), O 167 (In3)"}, "limiting_steps": [{"step": "the proton moves to another O", "top": "a saddle", "sites": ["In4", "In3"], "H_moves_Å": 1.68, "film's_change": {"furthest_move": "O by 0.91 Å", "move_over_0.5_Å": "2 O", "bonds_broken": "2 In–O", "bonds_made": "2 In–O"}, "hydrogen": [{"nearest_O_Å": 1.226, "next_O_Å": 1.26, "between_those_O_Å": 2.48, "nearest_O's_metals": "In at 2.19 Å (6 O), In at 2.23 Å (6 O), In at 2.26 Å (6 O)", "Bader_charge_e": 0.61}], "atoms_within_3.5_Å_of_the_moving_H_xyz": "H 0.00 0.00 0.00; O 0.69 -0.96 0.30; O -0.57 1.08 -0.33; In 2.45 0.29 0.66; In -0.90 0.95 -2.40; O 1.44 1.76 1.74; In -2.67 1.10 0.43; O 2.15 1.69 -1.13; In 1.83 -2.37 -1.00; O -2.90 -0.10 -1.30; In 0.86 -2.12 2.24; In 0.78 3.10 -0.11; In 0.01 1.06 3.08; O -0.70 -0.95 3.05; O -1.79 1.78 2.22; O 3.26 -0.84 -0.95", "imaginary_wavenumber_cm⁻¹": 1082, "over_the_lowest_site_eV": {"r²SCAN": 1.43, "HSE06": 1.41, "DD-PBE0": 1.41, "HISS": 1.52, "HSE06, relaxed": 1.34}, "prefactor_from_r²SCAN's_lowest_site_THz": {"100 °C": 2100.0, "200 °C": 780.0, "300 °C": 430.0, "400 °C": 280.0}, "share_of_the_network's_resistance_in_r²SCAN": {"100 °C": "22%", "400 °C": "6%"}, "sets_the_barrier_in": ["HSE06, relaxed"]}, {"step": "the proton moves to another O", "top": "a saddle", "sites": ["In4", "In4"], "H_moves_Å": 1.13, "film's_change": {"furthest_move": "O by 0.37 Å"}, "hydrogen": [{"nearest_O_Å": 1.195, "next_O_Å": 1.28, "between_those_O_Å": 2.46, "nearest_O's_metals": "In at 2.21 Å (6 O), In at 2.24 Å (6 O), In at 2.33 Å (5 O)", "Bader_charge_e": 0.61}], "atoms_within_3.5_Å_of_the_moving_H_xyz": "H 0.00 0.00 0.00; O 0.99 -0.33 -0.58; O -1.19 0.12 0.45; In -0.78 -0.94 -1.97; In 1.71 -1.49 1.16; O 0.97 0.07 2.37; O 0.87 2.51 0.04; O -0.56 1.15 -2.34; In 1.49 1.55 -1.68; O -0.03 -2.67 0.74; In -0.92 1.04 2.41; In -2.65 1.41 -0.22", "imaginary_wavenumber_cm⁻¹": 951, "over_the_lowest_site_eV": {"r²SCAN": 1.32, "HSE06": 1.24, "DD-PBE0": 1.25, "HISS": 1.29, "HSE06, relaxed": 1.2}, "prefactor_from_r²SCAN's_lowest_site_THz": {"100 °C": 52.0, "200 °C": 25.0, "300 °C": 16.0, "400 °C": 11.0}, "share_of_the_network's_resistance_in_r²SCAN": {"100 °C": "20%", "400 °C": "9%"}}, {"step": "the proton moves to another O", "top": "a saddle", "sites": ["In3", "In4"], "H_moves_Å": 1.53, "film's_change": {"furthest_move": "In by 0.41 Å", "bonds_broken": "1 In–O"}, "hydrogen": [{"nearest_O_Å": 1.22, "next_O_Å": 1.25, "between_those_O_Å": 2.46, "nearest_O's_metals": "In at 2.20 Å (6 O), In at 2.24 Å (5 O), In at 2.41 Å (6 O)", "Bader_charge_e": 0.6}], "atoms_within_3.5_Å_of_the_moving_H_xyz": "H 0.00 0.00 0.00; O 0.23 0.15 -1.19; O -0.47 -0.25 1.13; In -2.02 -0.95 -0.21; In 2.12 1.17 -0.67; O 1.13 2.11 1.11; O 2.63 -0.36 1.07; In 1.19 -1.13 2.35; In -0.71 1.32 2.67; O -1.36 -2.24 -1.67; In 0.20 -1.33 -2.87; In -1.27 1.44 -2.56; O -2.92 0.62 -1.19; O -1.48 2.91 -1.07", "imaginary_wavenumber_cm⁻¹": 1034, "over_the_lowest_site_eV": {"r²SCAN": 1.32, "HSE06": 1.33, "DD-PBE0": 1.33, "HISS": 1.45, "HSE06, relaxed": 1.31}, "prefactor_from_r²SCAN's_lowest_site_THz": {"100 °C": 170.0, "200 °C": 89.0, "300 °C": 57.0, "400 °C": 42.0}, "share_of_the_network's_resistance_in_r²SCAN": {"100 °C": "8%", "400 °C": "6%"}}, {"step": "the proton turns on its O", "top": "a saddle", "sites": ["In3"], "H_moves_Å": 2.7, "film's_change": {"furthest_move": "O by 0.73 Å", "move_over_0.5_Å": "1 O", "bonds_made": "1 In–O"}, "hydrogen": [{"nearest_O_Å": 0.972, "next_O_Å": 2.21, "between_those_O_Å": 2.71, "nearest_O's_metals": "In at 2.07 Å (5 O), In at 2.13 Å (6 O)", "Bader_charge_e": 0.57}], "atoms_within_3.5_Å_of_the_moving_H_xyz": "H 0.00 0.00 0.00; O -0.74 0.47 0.43; O -0.20 -2.18 0.32; In -0.84 1.75 -1.19; In -0.52 -0.94 2.01; O 0.17 0.29 -2.38; O 1.82 1.62 -0.15; O 2.56 -1.10 0.16; In 2.42 0.01 -1.62; O 1.30 -0.18 2.90; In 2.88 0.68 1.45; In 1.62 -3.00 -0.31; In -2.14 -2.69 -0.32; O 1.54 -2.12 -2.30", "imaginary_wavenumber_cm⁻¹": 418, "over_the_lowest_site_eV": {"r²SCAN": 1.37, "HSE06": 1.34, "DD-PBE0": 1.35, "HISS": 1.39, "HSE06, relaxed": 1.34}, "prefactor_from_r²SCAN's_lowest_site_THz": {"100 °C": 55.0, "200 °C": 57.0, "300 °C": 58.0, "400 °C": 59.0}, "share_of_the_network's_resistance_in_r²SCAN": {"100 °C": "1%", "400 °C": "4%"}, "sets_the_barrier_in": ["r²SCAN"]}, {"step": "the proton turns on its O", "top": "a saddle", "sites": ["In4"], "H_moves_Å": 2.49, "film's_change": {"furthest_move": "O by 0.53 Å", "move_over_0.5_Å": "1 O"}, "hydrogen": [{"nearest_O_Å": 0.971, "next_O_Å": 2.07, "between_those_O_Å": 2.82, "nearest_O's_metals": "In at 2.19 Å (6 O), In at 2.28 Å (7 O), In at 2.59 Å (5 O)", "Bader_charge_e": 0.52}], "atoms_within_3.5_Å_of_the_moving_H_xyz": "H 0.00 0.00 0.00; O -0.68 0.28 0.63; O 0.11 0.06 -2.06; In -0.13 2.14 -0.55; In 0.14 -1.86 -1.26; In 0.44 -0.77 2.19; O 2.14 -0.60 0.84; O 0.20 -2.48 0.73; O 1.92 1.85 -1.19; O 1.04 2.30 1.50; In -3.03 -0.01 -0.43; O -2.15 -1.31 -1.75; O -2.16 1.74 -1.29; O 2.23 -1.59 -1.83; In 2.93 1.34 0.96; In 2.13 0.42 -2.70", "imaginary_wavenumber_cm⁻¹": 159, "over_the_lowest_site_eV": {"r²SCAN": 1.45, "HSE06": 1.38, "DD-PBE0": 1.38, "HISS": 1.4, "HSE06, relaxed": 1.35}, "prefactor_from_r²SCAN's_lowest_site_THz": {"100 °C": 19.0, "200 °C": 21.0, "300 °C": 22.0, "400 °C": 23.0}, "share_of_the_network's_resistance_in_r²SCAN": {"100 °C": "0%", "400 °C": "3%"}, "sets_the_barrier_in": ["HSE06", "DD-PBE0", "HISS"]}], "long-range_barrier_eV": {"r²SCAN": 1.37, "HSE06": 1.38, "DD-PBE0": 1.39, "HISS": 1.4, "HSE06, relaxed": 1.34}, "its_range_across_methods": {"eV": 0.06, "percent_of_their_mean": 4}, "that_barrier_plus_the_lowest_site's_formation_energy_eV": {"r²SCAN": -0.45, "HSE06": -0.35, "DD-PBE0": -0.07, "HISS": -0.07, "HSE06, relaxed": -0.34}, "level_(+1/−1)_between_the_lowest_forms,_with_H⁻_alone_at_−1,_from_the_conduction_edge_eV": {"r²SCAN": 1.3, "HSE06": 1.17, "DD-PBE0": 0.9, "HISS": 0.76, "HSE06, relaxed": 1.14}, "that_level_with_the_lower_of_H⁻_and_a_hydroxyl_beside_two_trapped_electrons_eV": {"r²SCAN": 1.04, "HSE06": 0.87, "DD-PBE0": 0.6, "HISS": 0.54, "HSE06, relaxed": 0.82}, "methods_agree_on_that_one's_sign": true, "note_on_it": "In r²SCAN and HSE06 it rests on a shallow trap, whose electrons the band may take in a larger cell.", "diffusivity": {"100 °C": {"log10_of_D_in_cm²/s": {"r²SCAN": -18.3, "HSE06": -18.6, "DD-PBE0": -18.6, "HISS": -19.4, "HSE06, relaxed": -18.0}, "range_in_decades": 1.4, "log10_of_D_at_the_edge": "the same", "proton's_over_deuteron's_in_r²SCAN": 2.7}, "200 °C": {"log10_of_D_in_cm²/s": {"r²SCAN": -14.7, "HSE06": -14.8, "DD-PBE0": -14.9, "HISS": -15.5, "HSE06, relaxed": -14.4}, "range_in_decades": 1.1, "log10_of_D_at_the_edge": "the same", "proton's_over_deuteron's_in_r²SCAN": 2.0}, "300 °C": {"log10_of_D_in_cm²/s": {"r²SCAN": -12.3, "HSE06": -12.4, "DD-PBE0": -12.4, "HISS": -13.0, "HSE06, relaxed": -12.1}, "range_in_decades": 0.9, "log10_of_D_at_the_edge": "the same", "proton's_over_deuteron's_in_r²SCAN": 1.7}, "400 °C": {"log10_of_D_in_cm²/s": {"r²SCAN": -10.6, "HSE06": -10.7, "DD-PBE0": -10.7, "HISS": -11.2, "HSE06, relaxed": -10.5}, "range_in_decades": 0.8, "log10_of_D_at_the_edge": "the same", "proton's_over_deuteron's_in_r²SCAN": 1.6}}, "Arrhenius_fit_of_D": {"activation_energy_eV": {"r²SCAN": 1.28, "HSE06": 1.31, "DD-PBE0": 1.32, "HISS": 1.37, "HSE06, relaxed": 1.26}, "log10_of_D0_in_cm²/s": {"r²SCAN": -1.0, "HSE06": -0.9, "DD-PBE0": -0.9, "HISS": -1.0, "HSE06, relaxed": -1.0}}, "notes": ["The defect was undone at 35 minima of charge +1, and the film gained under 0.05 eV at each.", "At 1 of these sites and saddles the modes failed, or didn't suit a minimum or a saddle, so the others' stand in.", "The last stage ended with some hops still worth trying."], "run_times": ["rough r²SCAN relaxations of a search, in our DFT code (180 atoms): 39 s on 8 vCPUs (AMD EPYC).", "rough r²SCAN searches for saddles, from guesses or nudged elastic bands, with their descents, in our DFT code, 115 runs (181 atoms): 21 to 121 s each on one H200.", "rough r²SCAN searches for saddles, from guesses or nudged elastic bands, with their descents, in our DFT code, 5 runs (181 atoms): 42 to 85 s each on one H100.", "rough r²SCAN relaxations of a search, in our DFT code, 36 runs (180 atoms): 7 to 15 s each on one H200.", "rough r²SCAN relaxations of a search, in our DFT code, 4 runs (180 atoms): 10 to 15 s each on one H100.", "rough r²SCAN searches for saddles, from guesses or nudged elastic bands, with their descents, in our DFT code, 23 runs (181 atoms): 81 to 1,043 s each on 8 vCPUs (AMD EPYC, Intel Xeon).", "r²SCAN relaxation and single point, in our DFT code, 4 runs (181 atoms): 13 to 21 s each on one H200.", "single points in HSE06, DD-PBE0, HISS, with the search for lower states, in our DFT code, 13 runs (181 atoms): 37 to 65 s each on one H200.", "HSE06 relaxation and single point, in our DFT code, 3 runs (181 atoms): 23 to 26 s each on one H200.", "the whole cell's rough r²SCAN force constants, by finite differences, in our DFT code, 14 runs (181 atoms): 146 to 190 s each on one H200.", "HSE06 relaxation and single point, in our DFT code (181 atoms): 26 s on one H100.", "single points in HSE06, DD-PBE0, HISS, with the search for lower states, in our DFT code, 3 runs (181 atoms): 47 to 65 s each on one H100.", "r²SCAN saddle search and single point, in our DFT code, 10 runs (181 atoms): 12 to 20 s each on one H200.", "HSE06 saddle search and single point, in our DFT code, 9 runs (181 atoms): 34 to 51 s each on one H200.", "HSE06 saddle search and single point, in our DFT code, 3 runs (181 atoms): 39 to 46 s each on one H100.", "the molecule H₂ in each method, in our DFT code (2 atoms): 69 s on one H200.", "r²SCAN saddle search and single point, in our DFT code, 2 runs (181 atoms): 219 to 392 s each on 8 vCPUs (AMD EPYC, Intel Xeon).", "the whole cell's rough r²SCAN force constants, by finite differences, in our DFT code, 2 runs (181 atoms): 160 to 246 s each on one H100."]}